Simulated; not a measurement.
{"property": "binding energies and charge levels of a defect pair", "host": "3C-SiC", "formula": "SiC", "space_group": "F-43m", "defect": "B on a site of C next to O on a site of C", "symbol": "B_C–O_C", "method": "The defects' values and the gaps are calculated by DFT, and not measured. The main ones are the hybrid HSE06's, with r²SCAN's beside them where those were obtained. The program is the DFT code, a plane-wave PAW code, at 420 eV, with one mean-value k-point in each supercell. In every functional the cell is held at r²SCAN's lattice, and the host's sites and the distances between them are r²SCAN's. At each charge r²SCAN relaxed many starts in the small cell (sites, bonds made or broken, spins and random moves), and the best of those in the main cell. HSE06 then relaxed the best few at the charges that might be stable, with further starts where a carrier might settle on one atom. In the main cell the lowest states' energies add r²SCAN's change from that k-point to a 2×2×2 mesh. Charged cells have Kumagai and Oba's correction (Phys. Rev. B 89, 195205), by our own code, with the static permittivity. Band edges are the perfect crystal's in the same functional, a hybrid's from a coarse mesh plus r²SCAN's change to a fine one, and they aren't shifted to the measured gap. As a check of the size, r²SCAN's lowest structures were relaxed again in the large cell. There is no spin–orbit coupling, dispersion term or vibrational energy. Each run's spin is collinear and fixed. Open shells with no net spin were tried only on dangling bonds in a covalent crystal, or where some moments had turned over by themselves. Holes on separate anions were mostly tried only with parallel spins, so their net spin is undecided.", "known_error": "Against 60 measured levels of pairs, most of them in Si and none a deep one in an oxide, this method's HSE06 missed by 0.09 eV on average and by at most 0.42, so close levels or spins may be in the wrong order, and 14 of the 60 came out metastable or at or beyond a band's edge. Against 18 measured binding energies HSE06 missed by 0.21 eV on average and by at most 0.74, nearly always binding too strongly. Other functionals' values weren't checked against measurements. Levels in wide-gap oxides and nitrides are probably less sure, since they move with the share of exact exchange. The large cell moved about 95% of r²SCAN's levels and bindings by 0.09 eV or less, though it tends to move a layered host's further. Searching 61 defects again, with three times the random moves, found a lower state in HSE06 for 5 of them, by 0.2 to 0.5 eV, and at 7 of 183 stable charges.", "definitions": "The two parts are nearest neighbours of their kinds of site, and an interstitial lies beside its partner or on an atom beside it. A binding energy is the separate parts' energy less the pair's, so it's positive where they attract. At a fixed charge the parts share it in the cheapest way that their counted states allow, which may leave a hole (h⁺) or an electron (e⁻) to the crystal. At a given Fermi level each has its own stable charge, and electrons come and go at that level. A neutral defect is the lowest of its neutral state and its charged ones with their carriers given to the crystal, at the band's edge or self-trapped. Each charge has the lowest sites, shape and spin that were found for it, so a level may join states on unlike sites. Levels are thermodynamic. Stable charges, structures and unlabelled values are HSE06's. A level at or just beyond an edge is of a localised state, and may lie inside the real gap, above all where HSE06's is too narrow. Another functional's values are for the same charges, from its own valence band, and may lie outside its own gap. They're left out where no such state was obtained in it, or its lowest isn't counted. A state isn't counted if a carrier has over 30% of its weight spread on the far half of the atoms, so shallow, hydrogen-like levels are missing, and such a donor or acceptor shows as charged across the gap. Nor is one in which the host breaks down at an extreme charge, by joining its anions with more holes than the parts bring or by further atoms leaving their sites, though most that have a milder charge's shape do count, as do most pairs with v_O at +2. Such states weren't searched in full. A state's energy is its cell's less the perfect cell's, with its electrons exchanged at the valence band's top and no reservoir for its atoms. Its nearest atoms are in Å from its middle. An atom's moment is the spin in its share of the cell, which can be a neighbour's dangling bond's. A small v is a vacancy.", "notes_with_values_in_HSE06_unless_they_name_another_method": [], "band_gap_eV": {"HSE06": 2.23, "r2SCAN": 1.71}, "binding_energies": {"at_fixed_charge": [{"reaction": "B_C(-1) + O_C(+2) → B_C–O_C(+1)", "binding_eV": {"HSE06": 1.07, "r2SCAN": 1.05, "r2SCAN_in_the_large_cell": 1.06}}], "by_fermi_level_in_HSE06": [{"fermi_level": "the valence band's top", "reaction": "B_C(+1) + O_C(+2) + 2 e⁻ → B_C–O_C(+1)", "binding_eV": {"HSE06": 0.23}}, {"fermi_level": "mid-gap", "reaction": "B_C(-1) + O_C(+2) → B_C–O_C(+1)", "binding_eV": {"HSE06": 1.07}}, {"fermi_level": "the conduction band's bottom", "reaction": "B_C(-1) + O_C(0) → B_C–O_C(+1) + 2 e⁻", "binding_eV": {"HSE06": 0.71}}], "between_neutral_defects_in_HSE06": {"binding_eV": {"HSE06": 2.27}, "with_their_carriers_in_the_crystal": []}, "further_apart_in_r2SCAN": {"charge": 1, "about": "Some pairings beyond nearest neighbours, on the nearest pair's kinds of site, each relaxed once at its spin, with no search. A negative energy means that it's bound more strongly.", "pairings": [{"sites_apart_Å": 4.36, "energy_above_the_nearest_pair_eV": {"r2SCAN": 0.42}}]}}, "stable_charges_in_HSE06": [1], "charge_transition_levels": [], "parts_alone": {"B_C": {"stable_charges_in_HSE06": [1, 0, -1], "charge_transition_levels": [{"transition": "(+1/0)", "above_valence_band_eV": {"HSE06": 0.17, "r2SCAN": -0.01, "r2SCAN_in_the_large_cell": 0.03}, "below_conduction_band_in_HSE06_eV": 2.06}, {"transition": "(0/-1)", "above_valence_band_eV": {"HSE06": 0.67, "r2SCAN": 0.41, "r2SCAN_in_the_large_cell": 0.43}, "below_conduction_band_in_HSE06_eV": 1.56}]}, "O_C": {"stable_charges_in_HSE06": [2, 1, 0], "charge_transition_levels": [{"transition": "(+2/+1)", "above_valence_band_eV": {"HSE06": 1.89, "r2SCAN": 1.44, "r2SCAN_in_the_large_cell": 1.39}, "below_conduction_band_in_HSE06_eV": 0.34}, {"transition": "(+1/0)", "above_valence_band_eV": {"HSE06": 2.2, "r2SCAN": 1.74, "r2SCAN_in_the_large_cell": 1.66}, "below_conduction_band_in_HSE06_eV": 0.02}]}}, "states": [{"method": "HSE06, with r²SCAN's change to the finer mesh in its energy", "charge": 3, "stable_for_fermi_levels_eV": null, "net_spin_μB": 2, "structure": "One B lies on a 4-fold site of C, with 4 Si at 1.91 to 2.05 Å. One O lies on a 4-fold site of C, with 4 Si at 1.94 to 2.02 Å. Those two atoms are 3.07 Å apart. Its largest moments, in μB, are 0.58 on B.", "energy_eV": {"HSE06": -220.048}, "of_which_Kumagai_Oba_correction_eV": 1.211}, {"method": "HSE06, with r²SCAN's change to the finer mesh in its energy", "charge": 2, "stable_for_fermi_levels_eV": null, "net_spin_μB": 1, "structure": "One B lies on a 4-fold site of C, with 4 Si at 1.87 to 1.98 Å. One O lies on a 4-fold site of C, with 4 Si at 1.91 to 2.20 Å. Those two atoms are 3.19 Å apart. Its largest moments, in μB, are 0.31 on B.", "energy_eV": {"HSE06": -220.604}, "of_which_Kumagai_Oba_correction_eV": 0.564}, {"method": "HSE06, with r²SCAN's change to the finer mesh in its energy", "charge": 1, "stable_for_fermi_levels_eV": [0.0, 2.22], "net_spin_μB": 0, "structure": "One B lies on a 4-fold site of C, with 4 Si at 1.85 to 1.95 Å. One O lies on a 4-fold site of C, with 4 Si at 1.88 to 2.33 Å. Those two atoms are 3.23 Å apart.", "energy_eV": {"HSE06": -220.742}, "of_which_Kumagai_Oba_correction_eV": 0.145, "nearest_atoms": ["B 1.14 0.03 -1.14", "O -1.14 -0.03 1.14", "Si 0.21 1.32 -0.21", "Si -2.17 1.17 2.17", "Si 0.04 -1.05 -2.27", "Si 2.28 -1.05 -0.04", "Si -2.17 -1.09 -0.09", "Si 0.09 -1.09 2.17", "Si 2.26 1.18 -2.26"]}, {"method": "HSE06, with r²SCAN's change to the finer mesh in its energy", "charge": 0, "stable_for_fermi_levels_eV": null, "net_spin_μB": 1, "structure": "One B lies on a 4-fold site of C, with 4 Si at 1.85 to 1.94 Å. One O lies on a 4-fold site of C, with 4 Si at 1.88 to 2.42 Å. Those two atoms are 3.28 Å apart. No atom near it has a moment of 0.1 μB.", "energy_eV": {"HSE06": -218.524}, "of_which_Kumagai_Oba_correction_eV": 0}, {"method": "HSE06", "charge": -1, "stable_for_fermi_levels_eV": null, "net_spin_μB": 0, "structure": "One O lies 0.73 Å from a 4-fold site of C, with 2 Si at 1.67 Å. One B lies on a 4-fold site of C, with 4 Si at 1.93 to 1.99 Å. Those two atoms are 3.09 Å apart.", "energy_eV": {"HSE06": -215.668}, "of_which_Kumagai_Oba_correction_eV": 0.141}], "search": {"charges_tried": [-1, 0, 1, 2, 3, 4, 5], "r2SCAN_relaxations_in_the_small_cell": 283, "r2SCAN_relaxations_in_the_main_cell": 18, "HSE06_relaxations": 8}, "host_crystal": {"lattice": "relaxed in r²SCAN", "primitive_cell_Å": ["2.1781 -2.1781 0.0000", "-2.1781 0.0000 -2.1781", "2.1781 2.1781 0.0000"], "atoms_Å": ["Si 0.0000 0.0000 0.0000", "C 1.0891 -1.0891 -1.0891"], "static_permittivity_in_r2SCAN_xx_yy_zz": [9.8, 9.8, 9.8], "supercells": {"small": {"atoms": 90, "nearest_image_Å": 10.2}, "main": {"atoms": 216, "nearest_image_Å": 13.1, "matrix": [[-3, 0, 3], [-3, 0, -3], [-3, -6, -3]], "k_point": [0.23, -0.23, -0.25]}, "large": {"atoms": 512, "nearest_image_Å": 17.4}}}, "run_times": ["search of many r²SCAN relaxations, four at a time, in the small cell, 11 runs (90 atoms): 465 to 1,039 s each on 16 vCPUs (AMD EPYC).", "r²SCAN relaxation, in the main cell, 20 runs: 47 to 196 s each on 8 vCPUs (AMD EPYC, Intel Xeon).", "HSE06 band edges, in the primitive cell (2 atoms): 6 s on 32 vCPUs (AMD EPYC).", "r²SCAN band edges, in the primitive cell, 2 runs (2 atoms): 4 to 17 s each on 32 vCPUs (AMD EPYC).", "HSE06 relaxation, in the main cell, 9 runs: 5 to 22 s each on one H100.", "r²SCAN single point, in the main cell on 2×2×2 k-points, 14 runs: 61 to 339 s each on 16 vCPUs (AMD EPYC, Intel Xeon).", "r²SCAN single point, in the main cell, 6 runs: 43 to 92 s each on 8 vCPUs (AMD EPYC).", "r²SCAN relaxation, in the large cell, 4 runs: 6 to 10 s each on one H100."]}